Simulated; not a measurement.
{"formula": "ThOs4As12", "space_group": "Im-3", "property": "lattice thermal conductivity", "of": {"temperature_K": 300}, "method": {"name": "the phonons' Boltzmann equation with three-phonon, four-phonon and isotope scattering, and wave-like tunnelling between branches, on forces from r²SCAN", "program": "The DFT code, phono3py 4.13 and FourPhonon 1.3, with our own scripts for the force constants and the isotopes' scattering", "known_error": "In our test of r²SCAN near 300 K on 44 crystals that are bonded in three dimensions, it lay typically 13% above single crystals' measured values and 50% above polycrystals', and one in ten was off by a factor of 2. Our tests used an earlier version of our scripts."}, "notes": ["The crystal is taken as perfectly ordered, and any mixing of its elements on one kind of site, as in a solid solution, would usually lower the conductivity, and greatly if their masses differ widely.", "The conductivity is a mean over directions, for the perfect lattice as it is at 0 K, whether or not that survives to this temperature.", "The force constants were fitted to the forces in 52 randomly displaced supercells, with Born charges found by perturbation theory with r²SCAN.", "The strongest bonds set the cubic forces' share, which says little of a loosely held atom.", "The carriers' medians are weighted by the heat that each mode carries, and that of the free path needn't be the product of the other two. These medians follow whichever modes still carry the heat, so more scattering can raise them.", "Branches are counted from the lowest at each wavevector.", "The phonons' mesh has 343 wavevectors, and a listed mode's share of the heat is that of all its equivalent wavevectors together. The modes nearest Γ also stand for the longer waves that the mesh misses, so their shares, and those of the lowest frequencies, depend on the mesh.", "Tunnelling between branches is in the conductivity, and is left out of the shares of the heat and of the medians.", "Wavevectors q are in the reciprocal axes of the conventional cell.", "The vibrations are calculated without spin–orbit coupling, which can shift them with such heavy atoms."], "structure": {"cell": {"a": 8.56}, "sites": [["Th", "2a", 0, 0, 0], ["Os", "8c", 0.25, 0.25, 0.25], ["As", "24g", 0, 0.1487, 0.347]], "relaxed_in": "r²SCAN", "starting_structure": "a calculated one from the Materials Project"}, "values": {"conductivity_W_per_m_K": 5.1, "isotopically_pure_conductivity_W_per_m_K": 5.1, "conductivity_in_100_nm_grains_W_per_m_K": 3.5, "frequency_below_which_heat_is_carried_in_100_nm_grains_cm-1": {"50%": 85, "90%": 219}, "percent_of_heat_by_the_lowest_three_branches_in_100_nm_grains": 21, "lattice_thermal_diffusivity_mm2_per_s": 2.4, "isochoric_heat_capacity_MJ_per_m3_K": 2.09, "heat_carriers": {"median_free_path_nm": 24, "median_speed_km_per_s": 2.4, "median_lifetime_ps": 11, "percent_of_heat_capacity_that_carries_half_the_heat": 1.9}, "frequency_below_which_heat_is_carried_cm-1": {"50%": 73, "90%": 166}, "percent_of_heat_by_frequency_cm-1": {"0 to 50": 35, "50 to 100": 34, "100 to 150": 20, "150 to 200": 4, "200 to 250": 2, "250 to 300": 5}, "percent_of_heat_by_branch": {"1": 16, "2": 14, "3": 7, "4": 11, "5": 12, "6": 7, "7 to 51": 32}, "modes_that_carry_the_most_heat": [{"branch": 1, "at": "q = (1/7, 1/7, 0)", "equivalent_wavevectors": 12, "frequency_cm-1": 23, "speed_km_per_s": 2.7, "lifetime_ps": 110, "percent_of_heat": 13.6}, {"branch": 2, "at": "q = (1/7, 1/7, 0)", "equivalent_wavevectors": 12, "frequency_cm-1": 27, "speed_km_per_s": 3.2, "lifetime_ps": 63, "percent_of_heat": 10.7}, {"branch": 3, "at": "q = (1/7, 1/7, 0)", "equivalent_wavevectors": 12, "frequency_cm-1": 40, "speed_km_per_s": 4.4, "lifetime_ps": 14, "percent_of_heat": 4.8}, {"branch": 6, "at": "q = (2/7, 1/7, 1/7)", "equivalent_wavevectors": 24, "frequency_cm-1": 78, "speed_km_per_s": 3.9, "lifetime_ps": 9.2, "percent_of_heat": 3.5}, {"branch": 5, "at": "q = (3/7, 1/7, 2/7)", "equivalent_wavevectors": 24, "frequency_cm-1": 73, "speed_km_per_s": 2.8, "lifetime_ps": 14, "percent_of_heat": 2.3}, {"branch": 5, "at": "q = (3/7, 2/7, 1/7)", "equivalent_wavevectors": 24, "frequency_cm-1": 72, "speed_km_per_s": 2.7, "lifetime_ps": 14, "percent_of_heat": 2.1}, {"branch": 4, "at": "q = (4/7, 1/7, 1/7)", "equivalent_wavevectors": 24, "frequency_cm-1": 74, "speed_km_per_s": 2.4, "lifetime_ps": 16, "percent_of_heat": 1.9}, {"branch": 4, "at": "q = (3/7, 2/7, 1/7)", "equivalent_wavevectors": 24, "frequency_cm-1": 69, "speed_km_per_s": 2.6, "lifetime_ps": 9.6, "percent_of_heat": 1.3}], "heat_capacity_weighted_anharmonic_linewidth_percent_of_frequency": 0.72, "cubic_forces_at_classical_thermal_displacements_percent_of_harmonic": 13, "four_phonon_percent_of_heat_carrying_phonons_scattering": 9, "tunnelling_percent_of_conductivity": 3}, "ground_state": {"method": "r²SCAN", "program": "dft", "energy_above_hull_meV_per_atom": 0, "magnetic_order": "none"}, "notes_on_the_results": {"notes": ["The isotopes' scattering is by Tamura's formula, with each atom's density of modes from our own sum over 19,607 wavevectors, in place of phono3py's widths. The Boltzmann equation's time includes two further solutions that were made as checks.", "The conductivity may not be converged, since in the relaxation-time approximation it changes by 15% between a coarser mesh of phonons and this one.", "The conductivity would be 17% higher without four-phonon scattering, and unchanged in the relaxation-time approximation.", "Our own correction for the longest sound waves, which phono3py's mesh samples poorly, gives 13% of the conductivity.", "The grains' walls are taken to scatter every phonon. The conductivity in grains includes 0.17 W/(m K) of tunnelling, which was calculated again with the walls' scattering added to the modes' widths.", "Tunnelling isn't calculated again for the mean values without four-phonon scattering and with one isotope of each element, but is held at 0.17 W/(m K).", "By the fitted force constants, the lowest optical mode at Γ is 44 cm⁻¹, with 80% of its kinetic energy on Th and 10% on Os; and the lowest mode of the waves that double the cell, at N, is 39 cm⁻¹, moving the atoms mostly across the wavevector, with 90% of its kinetic energy on Th. Under 40 cm⁻¹ the fit can be off by tens of cm⁻¹, and can hide a weak instability. A mode can be low because its atoms are heavy, so these shares needn't show which atom is held most loosely.", "A separate calculation of its harmonic spectrum, by frozen waves, found no imaginary mode at its own wavevectors.", "The remaining notes are on the crystal's structure and ground state.", "At its size, the gap in r²SCAN is typically 20 to 40% too narrow, by our tests, and can be under half the real one."]}, "run_times": {"this_property": ["Drawing of randomly displaced supercells: 2 s on 4 vCPUs (AMD EPYC).", "r²SCAN single point, 56 runs: from 13 s (68 atoms, 4 k-points) to 63 s (85 atoms, 12 k-points) on 16 vCPUs (AMD EPYC), summing to 28 min.", "r²SCAN DFPT permittivity and Born charges with their ground state (17 atoms, 5×5×5 k-mesh, further k-points of its own for the field's response): 41 s on 16 vCPUs (AMD EPYC).", "phono3py and FourPhonon, phonon Boltzmann transport with three-phonon scattering and randomly sampled four-phonon processes, after a fit of force constants to given forces (17 atoms, 343 three-phonon q-points): 2.2 min on 16 vCPUs (Intel Xeon).", "Together these used 8.2 vCPU-hours."]}}